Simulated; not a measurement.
{"formula": "Ca2AuBi", "space_group": "P4/mmm", "property": "optical response and colour of a metal", "method": {"name": "r²SCAN+rVV10", "program": "dft", "known_error": "In our tests on 21 metals, its reflectance near 633 nm missed the measured one by 4 percentage points in the median, but by 19 to 28 in copper, TiN and AuAl₂, and in an earlier test by 38 in VN."}, "notes": ["The spectrum is that of independent particles, without local fields or spin–orbit coupling. The free electrons' damping isn't calculated, but taken as 0.1 eV. The transitions between bands are smeared by 0.1 eV, and their lifetimes, which would smooth peaks and dips, are left out.", "A reflectance is a flat surface's at normal incidence, and the colour is that of its mirror reflection in daylight. They and ε are means over polarisations. The film is free-standing and has that mean ε, and the sunlight is AM1.5G. The sphere is far smaller than the wavelength, and a value for a range is a mean over photon energy.", "r²SCAN+rVV10 puts the filled d bands of Au too high, so any transitions from them begin too low, in a true metal by some tenths of an eV.", "The lowest plasmon is taken as the first energy at which ε₁ rises through zero with an ε₂ under 2, or under 5 if that zero is sharp. The strongest peak of energy loss can lie far higher. Over 8 eV ε₁ often grazes zero, so the plasmon can be many eV wide, and another zero could have counted. Its energy hasn't been tested against measurement."], "values": {"unscreened_plasma_energy_of_free_electrons_eV": 6.18, "least_unscreened_plasma_energy_over_polarisations_eV": 3.33, "polarisation_of_plasmon_and_onset": "across c", "lowest_plasmon_eV": 11.57, "interband_onset_eV": null, "reflectance_percent": {"450 nm": 46, "550 nm": 70, "633 nm": 76, "650 nm": 76}, "permittivity_at_633_nm": {"ε1": -1.4, "ε2": 11}, "interband_ε2": {"0.5 eV": 31, "0.75 eV": 14, "1 eV": 6.4, "1.25 eV": 4.3, "1.5 eV": 5.0, "2 eV": 12, "3 eV": 6.8, "5 eV": 5.6}, "plasmonic_quality_−ε1/ε2_at_633_nm": 0.12, "colour_CIELAB": {"L*": 87, "a*": -2, "b*": 20, "C*": 20}, "sunlight_absorbed_by_an_opaque_piece_percent": 31, "daylight_through_a_10_nm_film_percent": 37, "width_of_hyperbolic_range_eV": 0.84, "absorption_of_a_small_sphere_in_water_um2_per_um3": {"400 to 700 nm": 38, "700 to 1350 nm": 2.1}, "mean_interband_ε2_from_800_to_2500_nm": 11}, "structure": {"cell": {"a": 3.703, "c": 7.694}, "sites": [["Ca", "2g", 0, 0, 0.2262], ["Au", "1c", 0.5, 0.5, 0], ["Bi", "1d", 0.5, 0.5, 0.5]], "relaxed_in": "r²SCAN+rVV10", "starting_structure": "a calculated one from the Open Quantum Materials Database"}, "ground_state": {"method": "r²SCAN+rVV10", "program": "dft", "energy_above_hull_meV_per_atom": 123, "magnetic_order": "none"}, "notes_on_the_results": {"notes": ["The free electrons' plasma energy is 6.18 eV (7.2 across c and 3.3 along c). The plasmon is given for light polarised across c, where the crystal conducts best. That polarisation's ε₁ first rises through zero at 3.06 eV, but with an ε₂ of 3.6 that is too damped to count as a plasmon. With such a loss a zero counts only if its width is under a fifth of its energy, and this one's width is 1.50 eV. The lowest zero that is sharp, or has little loss, is the plasmon at 11.57 eV.", "Up to 8 eV, the mean ε₂ of the transitions between bands has local peaks of 12 at 2.1 eV and 5.7 at 6.2 eV. For light polarised across c, the ε₂ of the transitions between bands is already over 1 at 0.3 eV, the lowest energy that is looked at, so no onset is given. A clear window, in which it stays under 1 just above the plasmon, is looked for only where the plasmon lies under 5 eV.", "At 633 nm, by axis, ε is −11 + 2.9i across c and 17 + 29i along c. Depending on the polarisation, it reflects 86% across c and 55% along c, a contrast of 32 points by the unrounded values.", "Between 0.5 and 5 eV, a small sphere of it in water absorbs with its most prominent peak at 2.53 eV, where its cross-section for each volume is 71 μm² per μm³ and ε is −3.4 + 2.7i for the polarisation that absorbs most. The sphere's plasmon needs ε₁ near −3.5 and a small ε₂.", "From 0.94 eV to 1.78 eV the crystal is hyperbolic: ε₁ is negative for one polarisation and positive for another, and in both larger in size than ε₂. The loss matters least at 1.40 eV, where ε is −26 + 5.3i across c and 18 + 6.4i along c. Its lower end is set by the positive ε₁, and just beyond it ε is 5.6 + 5.6i along c. Its upper end is set by the positive ε₁, and just beyond it ε is 22 + 22i along c.", "The remaining notes are on the crystal's structure and ground state.", "Another structure of this formula, one from our own calculations in space group P2_1/m, lies 113 meV per atom below the crystal."]}, "run_times": {"this_property": ["r²SCAN+rVV10 single point with independent-particle optics (4 atoms, 576 k-points, 69 bands, k·p interpolation between the k-points): 27 s on 4 vCPUs (AMD EPYC)."]}}